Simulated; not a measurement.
{"formula": "K7BaY2B15O30", "space_group": "R32", "property": "point defect", "of": {"defect": "N on O's site", "site": ["O", "18f", 0.0082, 0.4746, 0.2203]}, "method": {"name": "r²SCAN supercell at one k-point, searched from several starting structures in PBEsol, corrected for its size, and set against HSE06's band edges", "program": "VASP 6.6.1, with our DFT code for the band edges and the permittivity, and pydefect 0.10.1 for the correction", "known_error": "Twenty-four acceptors' levels were 0.26 eV from measured ones on average, and mostly too deep; formation energies were 0.5 eV off for Schottky and Frenkel pairs, nearly all in halides, and a like calculation of neutral oxygen vacancies was 0.8 eV off."}, "notes": ["Only the nearest neighbours are listed, so longer bonds may be left out.", "The remaining notes are on the crystal's structure and ground state.", "The gap in r²SCAN is typically 20 to 30% too narrow, by our tests."], "caution": "Some of these results are doubtful; see the notes after them.", "values": {"stable_charges": null, "transition_levels": null, "formation_energy_with_fermi_level_at_valence_band_top_eV": null, "formation_energy_with_fermi_level_in_mid_gap_eV": null}, "structure": {"cell": {"a": 13.005, "c": 15.849}, "sites": [["K", "3a", 0, 0, 0], ["K", "9d", 0.4888, 0, 0], ["K", "9e", 0.4656, 0, 0.5], ["Ba", "3b", 0, 0, 0.5], ["Y", "6c", 0, 0, 0.2685], ["B", "9d", 0.7484, 0, 0], ["B", "18f", 0.0795, 0.544, 0.2874], ["B", "18f", 0.1006, 0.8711, 0.1297], ["O", "18f", 0.005, 0.8167, 0.0756], ["O", "18f", 0.0082, 0.4746, 0.2203], ["O", "18f", 0.0364, 0.5974, 0.3406], ["O", "18f", 0.0367, 0.1455, 0.6314], ["O", "18f", 0.0639, 0.1671, 0.1955]], "relaxed_in": "r²SCAN", "starting_structure": "a measured one from the Crystallography Open Database"}, "ground_state": {"method": "r²SCAN", "program": "our DFT code", "energy_above_hull_meV_per_atom": 4, "magnetic_order": "none"}, "notes_on_the_results": {"notes": ["Charges from +1 to −1 were calculated, in a supercell of 110 atoms whose images lie 13.0 Å apart. There, at one mean-value k-point, away from Γ, VASP relaxed twelve defect structures with PBEsol, and then, with r²SCAN, the best at each charge that the defect held. A relaxation stops, often at its first step in the second functional, once it is predicted to gain under 4 meV more in the first or 8 meV in the second, and that gain is counted. One that runs out of steps may have up to 50 meV left. The size correction (after Kumagai and Oba) uses a static permittivity of 6.3 to 7.7 by axis. Of three sites it is on the one that is lowest at a charge of −1, by 0.56 and 0.95 eV in PBEsol. Its other charges were started only there, and on another site its levels may differ. Of the five sites that O has, only three were calculated.", "The band edges are HSE06's, by our DFT code, 6.2 eV apart. Aligned by the mean electrostatic potential, HSE06's valence-band top lies 0.85 eV below r²SCAN's, and its conduction-band bottom 0.33 eV above r²SCAN's, whose gap is 5.00 eV with the supercell's settings. Unless it is said below, a deep level stays put while those edges move, so its depth changes by that edge's shift.", "The defect's levels aren't settled, since at a charge of +1 and 0 a run didn't finish or didn't settle.", "The study goes on without counting those runs of the defect, so none of the numbers below is settled. As the Fermi level rises through the gap, the defect's charge goes from +1 to 0, then −1. (+1/0) lies 0.74 eV above the valence-band top and 5.43 eV below the conduction-band bottom. (0/−1) lies 3.06 eV above the valence-band top and 3.12 eV below the conduction-band bottom. A missing state could only deepen the acceptor level.", "At a charge of −1, it has 2 B at 1.43 Å, where O had 2 B at 1.41 Å, and lies 0.4 Å off the site. At a charge of 0, with one unpaired electron and 75% of the atoms' spin on one N, it has 2 B at 1.46 Å, where O had 2 B at 1.41 Å, and lies 0.8 Å off the site. At a charge of +1, it has 2 B at 1.43 to 1.51 Å and 1 O at 1.65 Å, where O had 2 B at 1.41 Å, and lies 1.0 Å off the site, and one O atom has moved 0.9 Å off its site.", "Formation energy, not settled: 2.27 eV with the Fermi level in mid-gap (1.55 eV at the valence-band top and −0.82 eV at the conduction-band bottom), under the conditions of growth that favour the defect most, with chemical potentials, counted from the elements at 0 K, of −1.03 eV for N and −3.40 eV for O, in equilibrium with N₂ gas at 1000 K and 1 bar, solid K₂B₄O₇ from the Materials Project, solid BN from the Materials Project and solid KBO₂ from the Materials Project. Where the energy is below zero, the defect would form until it had moved the Fermi level. These energies put the crystal 4 meV per atom above its competing phases of other formulas, which is within the functional's error, so it is taken as level with them, which narrows the chemical potentials' range or fixes them.", "At a charge of 0 the defect can capture an electron from the conduction-band bottom, which frees 3.12 eV. Its luminescence isn't settled, since its levels aren't, so these numbers are only for information. The atoms then move, by 5.2 amu^½ Å in mass-weighted distance, and give 1.58 eV to phonons, so the emission peaks at 1.53 eV. Of that relaxation, 0.49 eV is the correction for the cell's size, mostly for the ions' polarisation beyond it. The motion and its forces are only those within the cell. By the forces that set off that motion, the phonons' mean energy is 97 meV, and so the Huang–Rhys factor is 16. That makes the band 0.92 eV wide at half its height in the cold, and 0.95 eV at 300 K. The two states' parabolas cross 0.37 eV up, which is the classical barrier to capture without light. Any error in HSE06's gap passes into these energies.", "At a charge of +1 and 0 at least one starting structure didn't settle, or rearranged the whole cell, and is left out."]}, "run_times": {"this_property": ["Our DFT code, r²SCAN single point (55 atoms, 3×3×3 k-mesh): 13 s on 16 vCPUs (Intel Xeon).", "Our DFT code, HSE06 single point (55 atoms, 2×2×2 k-mesh): 1.7 min on 16 vCPUs (AMD EPYC).", "Our DFT code, r²SCAN single point with band energies (55 atoms, 32 k-points, bands at 4 k-points): 26 s on 16 vCPUs (Intel Xeon).", "Our DFT code, r²SCAN DFPT Γ-point phonons, permittivity and Born charges with their ground state (55 atoms, 3×3×3 k-mesh, further k-points of its own for the field's response): 8.7 min on 16 vCPUs (Intel Xeon).", "pydefect, finite-size charge corrections, 11 runs: 2 s each on 4 vCPUs, summing to 22 s.", "Its runs, timed or not, include those on the perfect crystal, and any on an element, but not those behind its hull of competing phases."]}}